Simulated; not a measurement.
{"material": "amorphous Ta₆₅Al₃₅ oxide", "nominal_atomic_percent": {"Al": 11.11, "O": 68.25, "Ta": 20.63}, "how_its_cells_were_made": "The learned potential PET-MAD-S 1.6 cooled 6 melts of about 101 atoms (starting temperature 4200 to 4400 K) at 93 to 98 K/ps, with its pressure corrected to DFT's, to 45% of their starting temperature, and then to 300 K in a few ps. VASP, in r²SCAN+rVV10 without spin, then relaxed each glass's atoms and volume at 0 K. Springs kept the hot anions from pairing. So fast a quench leaves more disorder than a real glass has, and the composition may really crystallise or unmix.", "cell": "Number 5 of 6. One cell's values scatter about the glass's.", "atoms_in_the_cell": {"Al": 11, "O": 69, "Ta": 21}, "structure": {"method": "A learned potential's quench, last relaxed in r²SCAN+rVV10 by our DFT code.", "cubic_cell_side_angstrom": 11.028, "positions_angstrom": {"Al": [[1.23, 1.25, 1.05], [1.94, 8.55, 9.69], [4.54, 5.3, 9.3], [0.0, 5.01, 5.31], [3.62, 2.07, 0.06], [8.33, 10.86, 3.92], [0.72, 7.05, 7.33], [3.59, 1.74, 5.64], [6.78, 9.79, 1.25], [2.55, 4.54, 7.09], [6.76, 7.98, 7.39]], "O": [[4.4, 1.22, 9.74], [7.46, 8.66, 8.97], [7.34, 1.69, 9.63], [3.77, 5.73, 7.7], [0.28, 10.22, 6.61], [1.88, 2.33, 10.75], [2.14, 7.81, 8.08], [6.98, 8.09, 0.78], [10.07, 5.75, 4.11], [0.32, 1.5, 8.57], [4.29, 0.29, 4.84], [3.42, 9.27, 10.26], [7.78, 0.99, 5.14], [9.84, 8.31, 10.72], [7.52, 2.46, 1.15], [7.25, 8.98, 6.03], [3.0, 8.42, 5.55], [7.64, 6.41, 7.81], [0.84, 10.97, 4.24], [1.23, 7.32, 10.7], [7.53, 6.71, 4.02], [1.05, 3.84, 4.51], [5.75, 6.45, 9.82], [0.43, 4.81, 10.73], [1.26, 5.6, 6.47], [7.96, 3.75, 4.2], [5.57, 7.18, 6.12], [10.26, 2.13, 5.3], [4.73, 1.89, 6.96], [3.24, 5.35, 10.42], [8.74, 5.87, 10.19], [2.83, 2.09, 3.91], [0.51, 6.23, 1.75], [1.71, 3.76, 8.39], [1.89, 1.4, 6.23], [4.94, 8.11, 3.72], [7.29, 9.63, 3.13], [10.56, 6.43, 8.46], [3.02, 1.07, 1.42], [0.46, 10.69, 0.84], [3.07, 10.68, 7.99], [7.0, 4.95, 1.95], [5.33, 10.49, 1.92], [6.16, 0.02, 8.15], [9.44, 9.59, 4.38], [4.83, 4.22, 3.38], [9.66, 4.54, 6.44], [0.79, 9.87, 9.34], [8.35, 10.51, 0.35], [9.36, 10.75, 9.02], [10.43, 1.9, 0.02], [5.57, 1.79, 2.96], [4.96, 8.67, 8.03], [10.86, 7.79, 6.09], [7.4, 2.95, 7.17], [6.0, 10.2, 10.56], [4.75, 3.27, 0.62], [9.11, 6.65, 1.59], [3.36, 3.67, 5.8], [2.44, 4.32, 2.05], [9.09, 0.88, 2.79], [0.45, 1.99, 2.45], [3.15, 7.11, 1.78], [9.71, 3.7, 9.02], [2.95, 6.11, 4.32], [3.03, 9.81, 2.94], [9.6, 3.97, 2.07], [1.07, 8.2, 3.64], [5.31, 3.8, 8.96]], "Ta": [[2.21, 5.77, 0.88], [10.49, 6.49, 0.24], [0.43, 3.16, 9.61], [3.06, 4.32, 3.91], [9.31, 2.23, 1.54], [4.51, 10.35, 9.24], [7.54, 10.9, 9.52], [10.28, 10.11, 10.59], [9.15, 5.29, 8.13], [0.86, 1.81, 4.29], [0.1, 9.23, 4.89], [2.99, 8.05, 3.47], [7.35, 7.23, 10.25], [8.63, 5.47, 2.96], [1.3, 0.23, 7.66], [5.96, 3.37, 2.01], [5.96, 2.23, 8.26], [8.44, 2.65, 5.57], [6.65, 8.26, 4.4], [3.9, 7.56, 6.89], [4.16, 0.41, 2.97]]}}, "density": {"method": "The volume that VASP's r²SCAN+rVV10 gave after the learned potential's quench.", "known_error": "It was 4% from the measured density (root mean square) in 45 oxide glasses and dense films.", "g_per_cm3": 6.44}, "thermal_conductivity": {"method": "Calculated by the harmonic theory of Allen and Feldman, in r²SCAN+rVV10 without spin, by our plane-wave PAW DFT code. That relaxed the cell's atoms again at its volume, to 0.003 eV/Å, and found its force constants by perturbation theory, at 500 eV and Γ. They were interpolated to 4×4×4 wavevectors, with the long-ranged forces of the Born charges. A mode's diffusivity sums its couplings to the others by the heat flux, and we gave that sum's delta function a Gaussian's standard deviation of 1.2 meV, which is four spacings of the lower half of the modes. The modes have Bose–Einstein statistics, and the structure is frozen at every temperature. Anharmonicity, the long free paths of sound waves, any electrons' heat and a film's interfaces are left out.", "known_error": "It usually reads low, and it failed its check on films. For about 55 bulk oxide glasses at room temperature, it gave a median 0.8 of the measured value, and 0.65 to 1.1 for eight in ten. About a quarter of those were measured as diffusivities, which we multiplied by our own heat capacities. For 19 oxide and nitride films the median was 0.8 too, but that range was 0.5 to 1.6, and it predicted the changes between one laboratory's films no better than assuming none. In–Zn and In–Ga–Zn oxides read 0.45 to 0.75, and no oxide of Hf or Zr could be checked. Other temperatures are nearly unchecked, and the cold values can be much lower still, as Si₃N₄'s was at 100 K.", "at_300_k_w_per_m_k": 0.681, "along_x_y_and_z_at_300_k_w_per_m_k": [0.748, 0.66, 0.634], "by_temperature_w_per_m_k": {"100 K": 0.348, "150 K": 0.473, "200 K": 0.563, "250 K": 0.63, "300 K": 0.681, "400 K": 0.749, "500 K": 0.79, "600 K": 0.816}}, "dielectric_response": {"method": "Perturbation theory in r²SCAN+rVV10 by our DFT code, on a shifted 2×2×2 mesh, with the ions' part from the harmonic modes at Γ. One soft mode can dominate that part in a cell.", "known_error": "These weren't themselves checked against measurements. In 356 oxide cells both constants were a median 2% above those of a method in VASP, whose static constant erred by about 25% against measured oxides. That one was 1.6 to 1.8 times too high for five of nine films with much La or Zr, and only 0.4 to 0.6 of the four highest measured constants, those of Nb₂O₅, SrTa₂O₆, LaLuO₃ and a bismuth borate.", "electronic_dielectric_constant": 3.75, "static_dielectric_constant": 14.3, "mean_born_charges_e": {"Al": 3.22, "O": -2.26, "Ta": 5.73}}, "run_times": ["r²SCAN+rVV10 relaxation, perturbation theory with a field and Allen–Feldman sums in our DFT code (101 atoms): 595 s on 16 vCPUs (AMD EPYC)."]}